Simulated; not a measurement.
{"formula": "Na3POS3", "space_group": "Cmc2_1", "property": "surface energy and band edges", "of": {"face": "(0 1 0)", "termination": "Na2S, with NaS2 at 0.15 Å beneath it as cut"}, "method": {"name": "r²SCAN on a slab, with HSE06 for the band edges that are marked so", "program": "dft", "known_error": "In our tests on ten faces, ionisation energies were on average 0.4 eV off in HSE06 and 0.8 in r²SCAN, and up to 1.1 and 1.7 too low (MgO), and seven faces' affinities 0.3 and 0.4 eV off on average, and up to 0.9 and 1.2; the surface energy is untested."}, "notes": ["The cut breaks 10.7 Na–S (2.89 to 2.90 Å) bonds per nm², for the two new faces together.", "The slab is bare and stoichiometric. A learned potential (PET-OMat) chose its cut and starting positions, from which r²SCAN relaxed it, with its middle held. A reconstruction may have been missed.", "The remaining notes are on the crystal's structure and ground state.", "The gap in r²SCAN is typically 20 to 30% too narrow, by our tests."], "structure": {"cell": {"a": 9.51, "b": 11.568, "c": 5.89}, "sites": [["Na", "4a", 0, 0.1293, 0], ["Na", "8b", 0.202, 0.3825, 0.0459], ["P", "4a", 0, 0.2942, 0.4355], ["O", "4a", 0, 0.3033, 0.1765], ["S", "4a", 0, 0.1199, 0.5208], ["S", "8b", 0.1792, 0.3674, 0.5626]], "relaxed_in": "r²SCAN", "starting_structure": "a measured one from the Crystallography Open Database", "slab": {"atoms": 48, "thickness_A": 17.4, "surface_cell": {"a": 5.89, "b": 9.51, "gamma": 90.0}}}, "values": {"surface_energy_J_per_m2": 0.17, "ionisation_energy_eV": 5.38, "electron_affinity_eV": 1.96, "ionisation_energy_hse06_eV": 5.83, "electron_affinity_hse06_eV": 1.75, "gap_at_face_eV": 3.42, "tensile_surface_stress_averaged_over_directions_N_per_m": 0.2, "outer_atoms_move_out_from_slab_middle_A": {"S": 0.02, "Na": -0.18}}, "ground_state": {"method": "r²SCAN", "program": "dft", "energy_above_hull_meV_per_atom": 0, "magnetic_order": "none"}, "run_times": {"this_property": ["The learned potential PET-OMat, first guess at the structure, which DFT may not use (16 atoms): 12 s on 4 vCPUs (AMD EPYC).", "The learned potential PET-OMat, screening and relaxations of candidate slabs, 3 runs (at most 128 atoms): from 2.4 min (1 face) to 8.4 min (12 faces) on 16 vCPUs (AMD EPYC), summing to 13 min.", "r²SCAN relaxation in a fixed cell, 6 runs (cell with vacuum): from 13 s (32 atoms, 6 k-points, 4 steps) to 33 s (80 atoms, 6 k-points, 5 steps) on 16 vCPUs (AMD EPYC), summing to 2.3 min.", "r²SCAN single point, 7 runs: from 9 s (16 atoms, 48 k-points) to 39 s (48 atoms, 6 k-points, cell with vacuum) on 4 vCPUs (AMD EPYC), summing to 2.6 min.", "r²SCAN single point, 5 runs (cell with vacuum): from 13 s (32 atoms, 12 k-points) to 29 s (80 atoms, 8 k-points) on 16 vCPUs (AMD EPYC), summing to 1.7 min.", "r²SCAN single point with band energies, 3 runs (cell with vacuum): from 43 s (48 atoms, 12 k-points, bands at 18 k-points) to 85 s (80 atoms, 8 k-points, bands at 18 k-points) on 16 vCPUs (AMD EPYC), summing to 3.2 min.", "r²SCAN single point with band energies, 2 runs (16 atoms, bands at 1 k-point): 7 s (16 k-points) and 10 s (36 k-points) on 4 vCPUs (AMD EPYC).", "HSE06 single point with band energies (16 atoms, 16 k-points, bands at 1 k-point): 19 s on 16 vCPUs (AMD EPYC).", "HSE06 single point, 3 runs (6 k-points, cell with vacuum): from 42 s (32 atoms) to 1.8 min (48 atoms) on 16 vCPUs (AMD EPYC), summing to 3.4 min.", "Together these used 6.7 vCPU-hours.", "These runs were for 3 cuts of its faces together."]}}